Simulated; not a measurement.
{"formula": "Bi4Se3S3", "space_group": "Pmc2_1", "property": "point defect", "of": {"defect": "Se on S's site", "site": ["S", "2b", 0.5, 0.4456, 0.2738]}, "method": {"name": "HSE06 supercell at one k-point, with the atoms held where r²SCAN+rVV10 left them after a search in PBEsol, and corrected for its size", "program": "VASP 6.6.1, with our DFT code for the band gap and the permittivities, and pydefect 0.10.1 for the correction", "known_error": "This sort of defect wasn't checked systematically, but donors' levels deeper than 0.1 eV were 0.3 eV from measured ones on average, and anion vacancies' 0.5 eV."}, "notes": ["Charges from +2 to −2 were calculated, in a supercell of 60 atoms whose images lie 11.3 Å apart. There, at one mean-value k-point, away from Γ, VASP relaxed 19 defect structures with PBEsol, and then, with r²SCAN+rVV10, the best at each charge that the defect held. A relaxation stops, often at its first step in the second functional, once it is predicted to gain under 4 meV more in the first or 8 meV in the second, and that gain is counted. One that runs out of steps may have up to 50 meV left. The size correction (after Kumagai and Oba) uses a static permittivity of 20 to 107 by axis. Of three sites it is on the one that is lowest at a charge of 0, by 0.03 and 0.04 eV in PBEsol. Its other charges were started only there, and on another site its levels may differ.", "An electron that might trap itself beside it wasn't sought. Only the nearest neighbours are listed, so longer bonds may be left out.", "The remaining notes are on the crystal's structure and ground state.", "Without spin–orbit coupling, the gap in r²SCAN+rVV10 of a compound of Pb, Bi or Po can be far wider than the real one, as it is in PbTe and Bi₂Te₃.", "With spin–orbit coupling a gap in r²SCAN+rVV10 is usually too narrow, so it needn't be nearer the real one than the gap without."], "caution": "Some of these results are doubtful; see the notes after them.", "values": {"host_band_gap_eV": 1.68, "stable_charges": null, "transition_levels": [{"charges": "+2/0", "above_valence_band_eV": null, "below_conduction_band_eV": null}]}, "structure": {"cell": {"a": 4.062, "b": 11.312, "c": 11.572}, "sites": [["Bi", "2a", 0, 0.0877, 0], ["Bi", "2a", 0, 0.2911, 0.3265], ["Bi", "2b", 0.5, 0.2114, 0.6505], ["Bi", "2b", 0.5, 0.4215, 0.9702], ["Se", "2a", 0, 0.0469, 0.7099], ["Se", "2a", 0, 0.3846, 0.5433], ["Se", "2b", 0.5, 0.1177, 0.4337], ["S", "2a", 0, 0.3075, 0.8651], ["S", "2b", 0.5, 0.1991, 0.1063], ["S", "2b", 0.5, 0.4456, 0.2738]], "relaxed_in": "r²SCAN+rVV10", "starting_structure": "a calculated one from the Materials Project"}, "ground_state": {"method": "r²SCAN+rVV10", "program": "our DFT code", "energy_above_hull_meV_per_atom": 11, "magnetic_order": "none"}, "notes_on_the_results": {"notes": ["VASP then ran HSE06 on two of the defect's structures and on the perfect cell, with the atoms held. Those are the states that were stable in r²SCAN or might become so, and the hybrid hasn't tested any other charge. The valence-band top is the perfect cell's highest level, moved by r²SCAN's step from its k-point to the true top, and the gap of 1.7 eV is HSE06's by our DFT code. These values leave out spin–orbit coupling, which narrows the ground state's gap by 0.51 eV.", "As the Fermi level rises through the gap, the defect's charge seems to go from +2 to 0. (+2/0) isn't settled: at a charge of +1, its electron might trap itself in so polar a crystal, and no distortion that would trap it was calculated. Whatever that state's energy, the charges +2 and 0 cross 0.47 eV above the valence-band top and 1.21 eV below the conduction-band bottom. The charge of 0 may not be stable at all, since the state at a charge of +1 may lie lower. No negative state was found to be stable in the gap.", "Counting from the valence-band top, the study from r²SCAN+rVV10's energies, in the same gap, has (+2/0) unsettled at 0.37 eV.", "At a charge of 0, it has 4 Bi at 2.84 to 3.46 Å and 1 S at 3.42 Å, where S had 4 Bi at 2.72 to 3.52 Å and 1 S at 3.40 Å. At a charge of +2, it has 1 S at 2.28 Å, where S had 3 Bi at 2.74 Å (of which 3 Bi are now 2.95 to 4.05 Å away), and lies 0.9 Å off the site."]}, "run_times": {"this_property": ["Our DFT code, r²SCAN single point, 2 runs (20 atoms): 25 s (20 k-points) and 49 s (84 k-points) on 4 vCPUs (AMD EPYC).", "Our DFT code, r²SCAN single point with band energies, 2 runs (20 atoms, 20 k-points): 19 s (bands at 18 k-points) and 28 s (bands at 59 k-points) on 16 vCPUs (AMD EPYC).", "Our DFT code, r²SCAN single point with band energies, 2 runs (20 atoms): 31 s (20 k-points, bands at 7 k-points) and 41 s (63 k-points, bands at 4 k-points) on 4 vCPUs (AMD EPYC).", "Our DFT code, HSE06 single point with band energies (20 atoms, 32 k-points, bands at 3 k-points): 3.5 min on 32 vCPUs (AMD EPYC).", "Our DFT code, r²SCAN DFPT Γ-point phonons, permittivity and Born charges with their ground state (20 atoms, 40 k-points, further k-points of its own for the field's response): 5.7 min on 16 vCPUs (AMD EPYC).", "pydefect, finite-size charge corrections, 15 runs: 2 to 5 s each on 4 vCPUs, summing to 56 s.", "Its runs, timed or not, include those on the perfect crystal, and the semilocal search for the defect's structures."]}}